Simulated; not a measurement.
{"formula": "Na2ZnBr4", "space_group": "Pnma", "property": "refractive index and optical absorption", "method": {"name": "r²SCAN+rVV10 by independent particles, moved to HSE06's gap, without excitons, local fields, phonons or spin–orbit coupling", "program": "dft", "known_error": "In our tests on 54 crystals with direct gaps over 1.2 eV, it missed the refractive index measured below the gap by 3% on average, while Abbe numbers were about a quarter too high, and absorption near the edge was often only half the measured."}, "notes": ["The onsets rest on HSE06's gap, which is too narrow in such halides, and leave out excitons, which lower a real edge and so take back part of that error. In our tests on five, that gap lay from 1.5 eV under the measured edge of absorption to 0.3 above it.", "The remaining notes are on the crystal's structure and ground state.", "The gap of a halide in r²SCAN+rVV10 is typically 25 to 35% too narrow, by our tests."], "caution": "Some of these results are doubtful; see the notes after them.", "structure": {"cell": {"a": 14.264, "b": 8.386, "c": 6.713}, "sites": [["Na", "4a", 0, 0, 0], ["Na", "4c", 0.2323, 0.25, 0.4897], ["Zn", "4c", 0.4101, 0.25, 0.9033], ["Br", "4c", 0.0671, 0.25, 0.7378], ["Br", "4c", 0.4094, 0.25, 0.258], ["Br", "8d", 0.1671, 0.5216, 0.254]], "relaxed_in": "r²SCAN+rVV10", "starting_structure": "a measured one from the Crystallography Open Database"}, "values": {"refractive_index_at_long_wavelengths": 1.73, "electronic_permittivity": 2.99, "refractive_index_at_589_nm": 1.76, "refractive_index_at_589_nm_by_polarisation": {"along a": 1.75, "along b": 1.75, "along c": 1.77}, "birefringence_at_long_wavelengths": 0.02, "birefringence_at_589_nm": 0.022, "abbe_number": 34, "onset_of_direct_absorption_at_1_per_μm_eV": 5.16, "onset_above_band_gap_eV": 0.03, "onset_of_direct_absorption_at_10_per_μm_eV": 5.74, "direct_absorption_at_589_nm_per_μm": 0, "efficiency_of_an_ideal_solar_cell_0.5_μm_thick_by_direct_absorption_percent": 0.0}, "ground_state": {"method": "r²SCAN+rVV10", "program": "dft", "energy_above_hull_meV_per_atom": 0, "magnetic_order": "none"}, "notes_on_the_results": {"notes": ["Every transition is moved up by 0.70 eV, which makes the least direct gap 5.13 eV, as in HSE06. That is also its band gap.", "The transition across r²SCAN+rVV10's least direct gap, at Γ, is allowed: its Kane energy 2|p|²/m is 2.71 eV, as a mean over polarisations (8.1 along a, 0.00 along b and 0.00 along c). Another strong transition lies only 0.05 eV higher, and isn't counted.", "The polarisations' onsets lie close together: their spread, from where one reaches 1 per μm to where all do, is 0.06 eV.", "Up to 12 eV, the mean ε₂, smoothed, has peaks of 3.2 at 6.7 eV, 5.1 at 9.1 eV and 4.6 at 10.6 eV.", "Spin–orbit coupling, which is left out, narrows the least direct gap by 0.17 eV, and may move the onsets by as much.", "The remaining notes are on the crystal's structure and ground state.", "Learned potentials relaxed some other structures of this formula and put them higher, and DFT didn't calculate them, so one may still be lower."]}, "run_times": {"this_property": ["HSE06 single point with band energies (28 atoms, 8 k-points, bands at 4 k-points): 31 s on 32 vCPUs (AMD EPYC).", "r²SCAN+rVV10 single point with independent-particle optics, 2 runs (28 atoms, 24 k-points): 32 s (1 k-point for the optics, 69 empty bands) and 8.4 min (142 empty bands) on 16 vCPUs (AMD EPYC).", "Together these used 2.6 vCPU-hours."]}}